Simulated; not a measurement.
{"formula": "LiTiSi2O6", "space_group": "C2/c", "property": "band gap", "method": {"name": "HSE06, without phonons or spin–orbit coupling", "program": "dft", "known_error": "In our tests on seven magnetic oxides of Ti or V, HSE06's gap was 0.9 to 2.2 eV wider than the measured one."}, "notes": ["The least direct gap is taken within one spin.", "HSE06's band edges were sought on its k-mesh, at points where the ground state's bands lie at or near their edges, and where its own levels pointed to a narrower gap. So a place that symmetry doesn't fix is usually taken from those bands, and is only rough.", "Excitations within a partly filled d shell can absorb light far below this gap.", "Coordinates of k are in the reciprocal axes of the conventional cell.", "The remaining notes are on the crystal's structure and ground state.", "The measured crystal that matches it was made under high pressure, and may be only metastable at normal pressure.", "r²SCAN+U can choose the wrong magnetic order, or give one to a crystal that really has none.", "A U can give moments to a compound with one d electron that really has none, as it does the metal SrVO₃, and VO₂, whose ions really pair."], "caution": "The crystal's structure or ground state is in some doubt; see the notes after the results.", "structure": {"cell": {"a": 9.617, "b": 8.88, "c": 5.335, "beta": 109.93}, "sites": [["Li", "4e", 0, 0.2503, 0.25], ["Ti", "4e", 0, 0.5987, 0.25], ["Si", "8f", 0.1992, 0.088, 0.7266], ["O", "8f", 0.1193, 0.4159, 0.1586], ["O", "8f", 0.1255, 0.2513, 0.6559], ["O", "8f", 0.1433, -0.0079, 0.4498]], "relaxed_in": "r²SCAN+U (U = 1.4 eV on Ti)", "starting_structure": "a calculated one from the Materials Project"}, "values": {"band_gap_eV": 2.91, "gap_type": "indirect, but nearly direct", "valence_top_at": "near k = (0, 0.5, 0)", "conduction_bottom_at": "Γ", "least_direct_gap_eV": 2.94, "least_direct_gap_at": "Γ", "sizes_of_the_largest_moments_within_atomic_spheres_μB": {"Ti": 0.7}}, "ground_state": {"method": "r²SCAN+U", "program": "dft", "energy_above_hull_meV_per_atom": 0, "band_gap_eV": 1.82, "magnetic_order": "ferromagnetic", "kind_of_order_is_decided_in_this_method": false}, "notes_on_the_results": {"notes": ["Both edges belong to the majority spin.", "The remaining notes are on the crystal's structure and ground state.", "The magnetic order is undecided, since the lowest states are too close to rank with confidence."]}, "run_times": {"this_property": ["HSE06 single point with band energies (20 atoms, 36 k-points, bands at 5 k-points, spin-polarised): 54 s on 16 vCPUs (AMD EPYC)."]}}